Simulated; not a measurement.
{"material": "amorphous Hf₀.₇Si₀.₃O₂ on InGaAs₂", "family": "amorphous insulators on silicon, germanium and other cubic channels", "design": {"channel": "InGaAs2", "host": "Hf", "guest": "Si", "share": 0.3, "nitrogen": 0}, "what": "one cell of amorphous Hf₀.₇Si₀.₃O₂", "formula": "Hf24O68Si10", "method": "Quenched from the melt with the learned potential PET-MAD, which also gave the vibrations, and relaxed with its cell in r²SCAN (our DFT code). The gap with vibrations is from one snapshot, so its difference from the gap at rest is noisy. A gap is at Γ. It passes over one filled level for every 20 anions, and up to as many empty ones that are spread over fewer than ten atoms. The optical permittivity is from r²SCAN in VASP.", "check_against_measurements": {"summary": "This method failed its check, against internal photoemission from one group on 12 channels and photoemission from seven groups on silicon. Between channels, a change in the insulator's conduction edge over the channel's valence edge was 0.68 eV off (root mean square), where 0.5 was allowed and predicting no change gives 0.70. A change of insulator was 0.69 eV off for electrons, against 0.64, and 0.87 for holes, against 0.92. Without silica, both were about twice as far off as predicting no change. Against internal photoemission, the conduction edges of insulators other than silica lay 0.5 eV too low on silicon, on average, and 0.5 eV too high on germanium. Barriers for holes were 0.7 eV too high on average, and Al₂O₃'s and HfO₂'s on silicon 0.9 to 2.3 eV too high. Nine of the alloy channels weren't compared, SiGe among them. The channel's gap, which the barrier for electrons subtracts, is unchecked, as are the density, the permittivity and the bonds.", "properties": {}}, "caveats": ["By our own rule, a cell is partly crystallised if its cations' strongest Bragg peak is over half a perfect crystal's. Glassy ones have 0.15 to 0.4 of it, and some lie between.", "The hybrid's gaps of these glasses can miss those of real films by about 2 eV either way. Silica's is 9.9 eV against a measured 8.9 (Afanas'ev and Stesmans, 2000)."], "quench_ps": 13.8, "partly_crystallised": false, "density_g_cm3": 6.48, "optical_permittivity_zz": 3.306, "gap_ev": {"r2scan": 4.589, "hse06": 5.678, "dielectric_dependent_pbe0": 6.931, "dielectric_dependent_pbe0_with_vibrations": 7.068}, "cations": {"Hf": {"anions_around": 5.875, "median_bond_angstrom": 2.089}, "Si": {"anions_around": 4.0, "median_bond_angstrom": 1.632}}, "largest_force_left_ev_angstrom": 0.021, "structure_from_learned_potential": {"lattice_angstrom": [[11.358, 0.0, 0.0], [0.0, 11.358, 0.0], [0.0, 0.0, 11.358]], "sites_fractional": [["Hf", 0.9472, 0.199, 0.0738], ["Hf", 0.7168, 0.4279, 0.0526], ["O", 0.1261, 0.5514, 0.339], ["O", 0.5659, 0.3273, 0.0551], ["Si", 0.0532, 0.0255, 0.5865], ["O", 0.8775, 0.4171, 0.7112], ["O", 0.4227, 0.8338, 0.5151], ["Hf", 0.114, 0.9832, 0.1428], ["O", 0.8852, 0.6718, 0.7443], ["O", 0.6164, 0.9142, 0.6839], ["Hf", 0.9982, 0.1522, 0.3736], ["O", 0.7231, 0.7421, 0.0722], ["O", 0.6085, 0.0623, 0.9104], ["Si", 0.6035, 0.6946, 0.1367], ["Si", 0.2657, 0.3644, 0.631], ["Hf", 0.487, 0.6854, 0.4053], ["O", 0.6782, 0.3426, 0.5402], ["O", 0.0478, 0.8229, 0.1879], ["O", 0.2517, 0.6554, 0.1648], ["O", 0.3299, 0.4512, 0.2361], ["Hf", 0.5692, 0.0778, 0.7012], ["O", 0.1451, 0.1733, 0.0884], ["O", 0.1842, 0.7869, 0.443], ["O", 0.2358, 0.673, 0.6706], ["O", 0.1633, 0.4436, 0.5717], ["O", 0.1405, 0.2562, 0.328], ["O", 0.7983, 0.5527, 0.9418], ["O", 0.3014, 0.2206, 0.6051], ["Hf", 0.2011, 0.2091, 0.9153], ["O", 0.922, 0.2897, 0.2636], ["Si", 0.254, 0.5672, 0.274], ["Hf", 0.0072, 0.888, 0.8627], ["O", 0.3975, 0.0178, 0.701], ["Hf", 0.5145, 0.1616, 0.0279], ["Si", 0.7537, 0.0555, 0.8821], ["O", 0.1501, 0.7868, 0.8588], ["O", 0.5447, 0.1224, 0.5399], ["O", 0.3939, 0.242, 0.188], ["O", 0.0191, 0.2637, 0.9142], ["Si", 0.2143, 0.465, 0.8856], ["Hf", 0.1786, 0.6176, 0.5185], ["O", 0.3852, 0.8203, 0.2953], ["O", 0.3813, 0.0727, 0.3609], ["O", 0.9828, 0.9676, 0.4731], ["Hf", 0.347, 0.796, 0.1298], ["O", 0.0778, 0.5019, 0.8776], ["O", 0.7467, 0.1342, 0.7573], ["O", 0.8842, 0.3672, 0.0625], ["O", 0.9686, 0.0748, 0.2078], ["O", 0.5986, 0.7243, 0.2756], ["Hf", 0.9835, 0.4582, 0.2669], ["O", 0.8925, 0.4503, 0.4364], ["Hf", 0.5155, 0.4095, 0.2343], ["Hf", 0.9272, 0.4194, 0.8871], ["O", 0.5448, 0.2593, 0.7206], ["O", 0.1918, 0.1091, 0.7741], ["Hf", 0.8868, 0.7379, 0.1516], ["O", 0.5292, 0.5157, 0.3666], ["O", 0.1518, 0.9793, 0.3221], ["Hf", 0.7842, 0.7179, 0.8753], ["O", 0.2731, 0.9414, 0.0861], ["O", 0.7328, 0.6077, 0.5667], ["O", 0.5263, 0.264, 0.356], ["O", 0.0401, 0.0086, 0.9789], ["O", 0.0463, 0.1609, 0.5502], ["O", 0.2498, 0.3716, 0.9883], ["O", 0.9301, 0.7666, 0.9736], ["Hf", 0.8928, 0.5627, 0.5978], ["Si", 0.2574, 0.71, 0.8071], ["Hf", 0.0254, 0.83, 0.3756], ["O", 0.2404, 0.365, 0.7763], ["O", 0.3637, 0.1571, 0.9516], ["O", 0.6233, 0.4772, 0.7281], ["O", 0.3223, 0.6131, 0.3949], ["O", 0.0103, 0.9625, 0.7037], ["O", 0.5174, 0.6517, 0.5878], ["O", 0.2872, 0.5863, 0.8792], ["O", 0.1028, 0.4264, 0.1493], ["O", 0.631, 0.7018, 0.7692], ["O", 0.7453, 0.3396, 0.8966], ["Hf", 0.7125, 0.3245, 0.7292], ["Hf", 0.7737, 0.3251, 0.3892], ["Hf", 0.3008, 0.9259, 0.416], ["Si", 0.4634, 0.1524, 0.2814], ["O", 0.4985, 0.756, 0.0632], ["O", 0.6982, 0.3778, 0.2339], ["O", 0.008, 0.6672, 0.5133], ["O", 0.3777, 0.7855, 0.8146], ["O", 0.389, 0.4168, 0.5849], ["O", 0.8087, 0.923, 0.863], ["Hf", 0.5092, 0.2921, 0.5441], ["Hf", 0.2198, 0.307, 0.1864], ["O", 0.206, 0.0018, 0.5724], ["O", 0.8869, 0.5711, 0.1813], ["Hf", 0.4844, 0.8102, 0.681], ["O", 0.591, 0.5501, 0.1196], ["Si", 0.6293, 0.6006, 0.6648], ["Si", 0.2792, 0.089, 0.6663], ["O", 0.5444, 0.0851, 0.1853], ["O", 0.8157, 0.1208, 0.9933], ["O", 0.8699, 0.7795, 0.3182], ["O", 0.8323, 0.1726, 0.4276]]}, "structure_after_r2scan": {"lattice_angstrom": [[11.77, 0.441, 0.265], [0.441, 11.161, 0.388], [0.265, 0.388, 11.062]], "sites_fractional": [["Hf", 0.949, 0.171, 0.0226], ["Hf", 0.6985, 0.4112, 0.0487], ["O", 0.1441, 0.5574, 0.3459], ["O", 0.5301, 0.3582, 0.0827], ["Si", 0.0434, 0.0234, 0.5783], ["O", 0.8699, 0.3907, 0.7338], ["O", 0.4081, 0.8309, 0.5138], ["Hf", 0.119, 0.9801, 0.1504], ["O", 0.9063, 0.6175, 0.7745], ["O", 0.5882, 0.9439, 0.7041], ["Hf", 0.9966, 0.1592, 0.3561], ["O", 0.7393, 0.74, 0.0802], ["O", 0.6128, 0.0572, 0.9196], ["Si", 0.6161, 0.7042, 0.14], ["Si", 0.2325, 0.3602, 0.6321], ["Hf", 0.4853, 0.6875, 0.4146], ["O", 0.6793, 0.3421, 0.5438], ["O", 0.0484, 0.8225, 0.2096], ["O", 0.2809, 0.6519, 0.153], ["O", 0.3343, 0.4351, 0.2473], ["Hf", 0.5185, 0.1064, 0.7335], ["O", 0.1605, 0.1656, 0.0852], ["O", 0.1776, 0.7907, 0.4367], ["O", 0.2516, 0.6709, 0.6669], ["O", 0.1219, 0.4526, 0.5966], ["O", 0.1265, 0.2806, 0.3265], ["O", 0.7839, 0.5398, 0.9537], ["O", 0.2511, 0.2172, 0.6086], ["Hf", 0.2243, 0.1955, 0.914], ["O", 0.9225, 0.3141, 0.2646], ["Si", 0.2671, 0.5649, 0.2728], ["Hf", 0.0159, 0.8854, 0.8676], ["O", 0.3768, 0.0082, 0.6875], ["Hf", 0.5268, 0.1916, 0.0161], ["Si", 0.7429, 0.0424, 0.8563], ["O", 0.1592, 0.7857, 0.8531], ["O", 0.5009, 0.1594, 0.5611], ["O", 0.3817, 0.2016, 0.1624], ["O", 0.0433, 0.2697, 0.903], ["Si", 0.2166, 0.4583, 0.8932], ["Hf", 0.1923, 0.6197, 0.5194], ["O", 0.3779, 0.8233, 0.2813], ["O", 0.4028, 0.0553, 0.3596], ["O", 0.9863, 0.9658, 0.4653], ["Hf", 0.3618, 0.7975, 0.1104], ["O", 0.0856, 0.5051, 0.8928], ["O", 0.7164, 0.1329, 0.7344], ["O", 0.861, 0.3339, 0.0293], ["O", 0.9692, 0.0862, 0.1922], ["O", 0.5981, 0.7235, 0.284], ["Hf", 0.0174, 0.4499, 0.2863], ["O", 0.9058, 0.4425, 0.4523], ["Hf", 0.5168, 0.4253, 0.2481], ["Hf", 0.9354, 0.4397, 0.888], ["O", 0.5298, 0.2961, 0.7221], ["O", 0.1857, 0.0825, 0.7939], ["Hf", 0.8961, 0.7406, 0.1612], ["O", 0.5294, 0.5028, 0.4065], ["O", 0.1622, 0.0219, 0.3135], ["Hf", 0.7953, 0.7152, 0.8807], ["O", 0.2654, 0.9358, 0.0617], ["O", 0.7701, 0.6106, 0.5783], ["O", 0.4993, 0.2665, 0.3456], ["O", 0.041, 0.0017, 0.9839], ["O", 0.0295, 0.1624, 0.5393], ["O", 0.2653, 0.355, 0.992], ["O", 0.9394, 0.7604, 0.9745], ["Hf", 0.9204, 0.5312, 0.6042], ["Si", 0.2681, 0.7025, 0.8054], ["Hf", 0.0046, 0.8081, 0.3968], ["O", 0.238, 0.3597, 0.7818], ["O", 0.4006, 0.1588, 0.896], ["O", 0.6351, 0.4933, 0.7369], ["O", 0.3317, 0.6149, 0.3886], ["O", 0.9989, 0.9602, 0.7023], ["O", 0.5526, 0.6784, 0.5871], ["O", 0.2914, 0.5727, 0.8817], ["O", 0.1232, 0.446, 0.145], ["O", 0.661, 0.7171, 0.7714], ["O", 0.6635, 0.2955, 0.9216], ["Hf", 0.6996, 0.3224, 0.7357], ["Hf", 0.7842, 0.3354, 0.3895], ["Hf", 0.2937, 0.9299, 0.4036], ["Si", 0.4686, 0.1484, 0.2711], ["O", 0.5225, 0.7828, 0.0602], ["O", 0.692, 0.3704, 0.2375], ["O", 0.0157, 0.6647, 0.5245], ["O", 0.3831, 0.771, 0.8175], ["O", 0.341, 0.4208, 0.5653], ["O", 0.802, 0.9051, 0.845], ["Hf", 0.5046, 0.3303, 0.5406], ["Hf", 0.2271, 0.3029, 0.1785], ["O", 0.1907, 0.9959, 0.5719], ["O", 0.9171, 0.5737, 0.1981], ["Hf", 0.4798, 0.8329, 0.6787], ["O", 0.5962, 0.562, 0.1276], ["Si", 0.6593, 0.6189, 0.6691], ["Si", 0.2533, 0.0777, 0.6654], ["O", 0.5729, 0.1077, 0.1771], ["O", 0.8317, 0.104, 0.937], ["O", 0.859, 0.7846, 0.3276], ["O", 0.833, 0.1719, 0.4178]]}, "run_times": ["r²SCAN and HSE06 on the channel's crystal in our DFT code (8 atoms): 279 s on 16 vCPUs (AMD EPYC).", "melt, quench and vibrations of the glass with PET-MAD, 6 runs (102 atoms): 1,969 to 2,621 s each on 4 vCPUs (AMD EPYC).", "r²SCAN relaxation of the glass in our DFT code, 6 runs (102 atoms): 174 to 953 s each on 16 vCPUs (AMD EPYC, Intel Xeon).", "levels of the glass in our DFT code, once with HSE06 and twice with dielectric-dependent PBE0, 6 runs (102 atoms): 341 to 704 s each on 16 vCPUs (AMD EPYC, Intel Xeon).", "melt and quench of the insulator on the channel with PET-MAD, 10 runs (241 atoms): 587 to 2,357 s each on 16 vCPUs (AMD EPYC, Intel Xeon).", "r²SCAN relaxation of the stack in our DFT code, 10 runs (241 atoms): 244 to 782 s each on 16 vCPUs (AMD EPYC, Intel Xeon)."]}